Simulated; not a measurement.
{"formula": "ZrO2", "space_group": "P4_2/nmc", "property": "point defect", "of": {"defect": "interstitial Ru"}, "method": {"name": "DD-RSH-CAM supercell at one k-point, with the atoms relaxed from where r²SCAN left them after a search in PBEsol, and corrected for its size, with r²SCAN's changes of energy in a larger supercell of 144 atoms", "program": "VASP 6.6.1, with our DFT code for the band gap and the permittivities, and pydefect 0.10.1 for the correction", "known_error": "Only four levels of V to Ni in semiconductors were checked, which were 0.5 eV from measured ones on average and up to 1.2; those tests had no larger supercell, no relaxation in the hybrid and no 4d or 5d guest. This method failed a later check on impurities of many sorts, though it would have passed without the cases in Ge. It missed 6 of 24 measured levels, and we allowed at most a fifth. With each missed one put at a band edge, it was off by 19% of the gap on average, and a guess of mid-gap by 28%. That leaves out 82 more, which it hadn't settled or hadn't been run for. Of the 17 in hosts other than Ge it missed 3, and was off by 14%, against that guess's 25%."}, "notes": ["Charges from +4 to 0 were calculated, in a supercell of 60 atoms whose images lie 9.6 Å apart. There, at one mean-value k-point, away from Γ, VASP relaxed twelve defect structures with PBEsol, and then, with r²SCAN, the best at each charge that the defect held. A relaxation stops, often at its first step in the second functional, once it is predicted to gain under 4 meV more in the first or 8 meV in the second, and that gain is counted. One that runs out of steps may have up to 50 meV left. The size correction (after Kumagai and Oba) uses a static permittivity of 18 to 75 by axis.", "No charge more positive than +4 was calculated, though it may reach one, so a level may be missing. Each charge's spin was chosen at a k-point that splits degenerate levels, and in PBEsol unless another came close there, so a higher one may be the true one. Only its likeliest places were calculated, so a lower one may have been missed. Only the nearest neighbours are listed, so longer bonds may be left out.", "The remaining notes are on the crystal's structure and ground state.", "The gap in r²SCAN is typically 20 to 30% too narrow, by our tests."], "caution": "Some of these results are doubtful; see the notes after them.", "structure": {"origin_choice": 2, "cell": {"a": 3.601, "c": 5.228}, "sites": [["Zr", "2a", 0.75, 0.25, 0.75], ["O", "4d", 0.25, 0.25, 0.0532]], "relaxed_in": "r²SCAN", "starting_structure": "a calculated one from the Materials Project"}, "values": {"host_band_gap_eV": 6.66, "stable_charges": [4, 3, 2, 0], "further_charges_may_be_stable": true, "transition_levels": [{"charges": "+4/+3", "above_valence_band_eV": 1.45, "below_conduction_band_eV": 5.21}, {"charges": "+3/+2", "above_valence_band_eV": 2.7, "below_conduction_band_eV": 3.96}, {"charges": "+2/0", "above_valence_band_eV": 5.0, "below_conduction_band_eV": 1.66}], "capture_of_a_carrier": {"charge_before": 3, "captures": "electron", "zero_phonon_line_eV": 3.96, "relaxation_energy_eV": 0.97, "mean_phonon_energy_meV": 70, "huang_rhys_factor": 13.9, "classical_barrier_to_nonradiative_capture_eV": 2.29, "emission_peak_if_radiative_eV": 2.99, "emission_width_at_300_K_eV": 0.66}}, "ground_state": {"method": "r²SCAN", "program": "our DFT code", "energy_above_hull_meV_per_atom": 27, "magnetic_order": "none"}, "notes_on_the_results": {"notes": ["VASP then relaxed the perfect cell and five of the defect's structures in DD-RSH-CAM, on the same lattice. The perfect cell's atoms moved by up to 0.02 Å, which gained 0.04 eV, and the defect's structures were given the same moves beforehand. The valence-band top is the perfect cell's highest level, moved by r²SCAN's step from its k-point to the true top. The gap of 6.66 eV is DD-RSH-CAM's by our DFT code on r²SCAN's structure, plus the 0.04 eV by which relaxing widened it at the cell's k-point. DD-RSH-CAM's share of exact exchange falls from 100% at short range to 20% at long range, which is the inverse of the crystal's electronic permittivity, and is half way between at 0.3 Å. Where a band edge is made of d levels whose shell isn't full, DD-RSH-CAM's gap can be far too wide: by 1 to 3 eV in the monoxides from MnO to NiO (Liu et al., 2020, J. Phys.: Condens. Matter 32, 015502). In our tests it is 0.7 eV too wide in TiO₂, whose shell is empty, and in LiCoO₂, whose cobalt has no moment, it is 6.5 eV where HSE06 gives 4.2.", "With r²SCAN, VASP also relaxed the states that are stable or nearly so in a larger supercell, of 144 atoms whose images lie 12.7 Å apart, and corrected them likewise. That changed their energies by −0.24 eV at +4, −0.36 eV at +3, −0.25 eV at +2, −0.10 eV at +1 and +0.02 eV at 0. DD-RSH-CAM wasn't run in that cell, and its energies at those charges are given the same changes. A still larger cell might move a level by up to as much again, either way.", "As the Fermi level rises through the gap, the defect's charge goes from +4 to +3, then +2, then 0. (+4/+3) lies 1.45 eV above the valence-band top and 5.21 eV below the conduction-band bottom. (+3/+2) lies 2.70 eV above the valence-band top and 3.96 eV below the conduction-band bottom. (+2/0) lies 5.00 eV above the valence-band top and 1.66 eV below the conduction-band bottom. It takes more than one electron at once, but there the charge +1 lies 0.00 eV higher, so near that a negative U isn't shown. No negative state was found to be stable in the gap.", "Counting from the valence-band top, the study from r²SCAN's energies, in HSE06's gap of 5.7 eV, has (+4/+3) at 1.70 eV; (+3/+2) at 2.27 eV; (+2/0) at 4.28 eV. That puts (+4/+3) 4.01 eV, (+3/+2) 3.44 eV and (+2/0) 1.42 eV below HSE06's conduction-band bottom.", "At a charge of +2, it has 6 O at 2.03 to 2.10 Å. At a charge of +3, with one unpaired electron and 83% of the atoms' spin on one Ru, it has 6 O at 1.99 to 2.04 Å. At a charge of 0, it has 5 O at 2.03 to 2.38 Å and 1 Zr at 2.45 Å, and one O atom has moved 0.7 Å off its site. At a charge of +4, it has 8 O at 1.98 to 2.23 Å.", "The defect's own relaxation in DD-RSH-CAM gained 0.04 eV at +4, 0.06 eV at +3, 0.03 eV at +2, 0.04 eV at +1 and 0.05 eV at 0.", "At a charge of +3 the defect can capture an electron from the conduction-band bottom, which frees 3.96 eV. The atoms then move, by 1.6 amu^½ Å in mass-weighted distance, and give 0.97 eV to phonons, so the emission peaks at 2.99 eV. Of that relaxation, 0.41 eV is the correction for the cell's size, mostly for the ions' polarisation beyond it. The motion and its forces are only those within the cell. By the forces that set off that motion, the phonons' mean energy is 70 meV, and so the Huang–Rhys factor is 14. That makes the band 0.61 eV wide at half its height in the cold, and 0.66 eV at 300 K. The two states' parabolas cross 2.3 eV up, which is the classical barrier to capture without light. Any error in DD-RSH-CAM's gap passes into these energies. Stiff modes rule the phonons' mean energy, so the Huang–Rhys factor is a lower bound. This isn't the light of a transition within Ru's own d or f shells, which wasn't calculated. This hybrid's light wasn't checked against measurement.", "Where Ru has a partly filled d or f shell, its levels are less sure, since its starting structures and spins come from semilocal functionals, and a hybrid too can misplace such a shell. No run was made at a negative charge, since the search stops where PBEsol shows no level of the defect's own for more electrons, so such a state isn't ruled out.", "The functionals r²SCAN, HSE06 and DD-RSH-CAM agree that this defect can turn positive (a donor level), and that it is stable at a charge of +4, +3, +2 and 0. A level counts here however deep it is, and needn't dope the crystal. Further charges may be stable in each. Of the levels that can be compared, (+4/+3) differs most: r²SCAN, HSE06 and DD-RSH-CAM put it 30%, 22% and 22% of the way up their gaps, and differ by 8% of the gap. These results aren't independent: each hybrid starts from r²SCAN's structures and spins and tries no other charge, and r²SCAN takes HSE06's band edges.", "Across a series of dopants between the atoms in this crystal, r²SCAN, HSE06 and DD-RSH-CAM mostly agree on the trend of the levels that all three give as values. Among 11 dopants, 33 pairs of those levels have the same charges and lie at least 5% of the gap apart in some functional, and all three put 28 of these pairs in the same order. That leaves out any level that one of them doesn't settle, on which they may agree less. On whether a dopant can turn positive, negative, both or neither anywhere in the gap, they agree for 10 of the 11 whose stable charges all three give.", "The remaining notes are on the crystal's structure and ground state.", "The crystal lies 27 meV per atom above another structure of this formula, a measured one (COD 2300296) in space group P2_1/c."]}, "run_times": {"this_property": ["Our DFT code, r²SCAN DFPT permittivity and Born charges with their ground state (6 atoms, 150 k-points, further k-points of its own for the field's response): 7 s on 4 vCPUs (AMD EPYC).", "Our DFT code, RPA@r²SCAN dielectric matrix at one q-point with its ground state (6 atoms, 8 k-points, 609 empty bands, 150 eV screening cutoff): 5 s on 4 vCPUs (AMD EPYC).", "Our DFT code, DD-RSH-CAM single point (6 atoms, 72 k-points): 10 s on 16 vCPUs (AMD EPYC).", "Our DFT code, DD-RSH-CAM's screened stand-in single point with band energies (6 atoms, 72 k-points, bands at 4 k-points): 15 s on 16 vCPUs (AMD EPYC).", "Our DFT code, r²SCAN single point (6 atoms, 150 k-points): 6 s on 4 vCPUs (Intel Xeon).", "Our DFT code, HSE06 single point with band energies (6 atoms, 72 k-points, bands at 4 k-points): 11 s on 16 vCPUs (AMD EPYC).", "Our DFT code, r²SCAN single point with band energies (6 atoms, 256 k-points, bands at 4 k-points): 9 s on 4 vCPUs (Intel Xeon).", "Our DFT code, r²SCAN DFPT Γ-point phonons, permittivity and Born charges with their ground state (6 atoms, 150 k-points, further k-points of its own for the field's response): 19 s on 4 vCPUs (AMD EPYC).", "pydefect, finite-size charge corrections, 24 runs: 2 to 4 s each on 4 vCPUs, summing to 54 s.", "Its runs, timed or not, include those on the perfect crystal, and the semilocal search for the defect's structures."]}}